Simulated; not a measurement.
{"formula": "CuNi2Te4", "space_group": "Fd-3m", "property": "plasma frequency and Fermi velocity", "method": {"name": "r²SCAN", "program": "The DFT code and BoltzTraP2 26.3.1", "known_error": "In our tests on 28 metals, its plasma frequencies missed the measured ones by 13% in the median and were mostly too high, most of all in the magnets Fe and FeSn, at 1.7 and 2.6 times the measured."}, "notes": ["BoltzTraP2 interpolated the bands from 35 irreducible k-points. The sums over the Fermi surface are at 300 K, without spin–orbit coupling. The plasma frequency is Drude's, unscreened. All electrons are taken to have one mean free path λ, which isn't calculated. Correlations that make electrons heavier are left out."], "structure": {"origin_choice": 2, "cell": {"a": 10.805}, "sites": [["Cu", "8a", 0.125, 0.125, 0.125], ["Ni", "16d", 0.5, 0.5, 0.5], ["Te", "32e", 0.2609, 0.2609, 0.2609]], "relaxed_in": "r²SCAN", "starting_structure": "a calculated one from the Alexandria database"}, "values": {"plasma_frequency_eV": 3.5, "rms_fermi_velocity_1e5_m_per_s": 4.67, "resistivity_times_mean_free_path_1e-16_ohm_m2": 19.7}, "ground_state": {"method": "r²SCAN", "program": "dft", "energy_above_hull_meV_per_atom": 7, "magnetic_order": "none"}, "notes_on_the_results": {"notes": ["On their own k-mesh, these sums have 0.49 states per eV and atom at the Fermi level."]}, "run_times": {"this_property": ["r²SCAN single point with band energies, 2 runs (14 atoms, 5×5×5 k-mesh): 29 s (bands at 16 k-points) and 30 s (bands at 35 k-points) on 4 vCPUs (Intel Xeon).", "r²SCAN single point with band energies (14 atoms, 5×5×5 k-mesh, bands at 320 k-points): 77 s on 16 vCPUs (Intel Xeon).", "BoltzTraP2, band interpolation and Boltzmann transport, 2 runs (14 atoms, 8 bands): 4 s (16 irreducible k-points) and 5 s (35 irreducible k-points) on 4 vCPUs (AMD EPYC).", "Together these used 25 vCPU-minutes."]}}